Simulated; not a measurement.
{"material": "amorphous SiO₂/largely crystalline HfO₂ with an oxide layer of 75% Po and 25% Ta", "family": "dipole layers between amorphous silica and largely crystalline hafnia", "design": {"dopant": "Po", "codopant": "Ta", "share": 25}, "added_cations_1e14_per_cm2": {"Po": 5.44, "Ta": 1.81}, "method": "Learned potentials made this structure. NEP89 quenched the two films, and PET-MAD relaxed them, and then, with every mass set to 25 u, melted the middle of the stack at 5000 K, held it at 3200 K for 4.5 ps, cooled it to 1400 K in 9 ps and then to 100 K, and relaxed it. r²SCAN at 500 eV (PAW, Γ point, dipole correction) then relaxed it for up to 12 steps, towards 0.12 eV/Å. Atoms tagged 0 stayed where the potentials put them, and those tagged 2 moved as one body. The undoped stacks' and crystalline oxides' values were calculated beforehand in the DFT code, with the same PAW files. A threshold shift is the vacuum step of a blank, which is the same stack with a layer of HfO₂, less this stack's.", "check_against_measurements": "This method missed its check: for six elements, differences between mean shifts were 0.32 V off, where 0.25 was allowed and predicting no change gives 0.44. That supports a large change's direction, and not its size. The other quantities are unchecked. No measured shift was compared for Po.", "limits": "There is no silicon channel, gate metal or fixed charge, and the layer was put at the interface by hand. The potentials have no explicit long-range electrostatics. PET-MAD's energies favour large dipoles more than r²SCAN's do, so it probably exaggerates differences between layers. The slab's free faces can set its gap. The melt's height is fixed by an assumed volume for each oxide, which the added thickness mostly repeats.", "note": "This is one small glass. Its step scatters from glass to glass by 0.6 to 1.2 V, depending on the layer, so only the mean of many is a prediction. A state's shares are as the DFT code divides it among the atoms, and another division would give other shares.", "zero_of_the_shifts": "The blank only adds HfO₂ to HfO₂, which should shift nothing, yet its vacuum step lies 0.26 ± 0.05 V from that of the stack with no layer, for an unknown cause. So the zero of these shifts is unsure by about that much, and those from the blank were mostly more negative than the measured ones.", "threshold_shift_of_all_cells_V": {"mean": -0.857, "standard_error": 0.063, "cells": 126, "mean_from_the_stack_with_no_layer": -0.587}, "r2SCAN": {"vacuum_step_hafnia_less_silica_eV": -1.242, "slab_gap_eV": 3.516, "highest_filled_state_shares": {"Si": 0.0, "O": 0.95, "Hf": 0.02, "Po": 0.02, "Ta": 0.01}, "lowest_empty_state_shares": {"Si": 0.04, "O": 0.48, "Hf": 0.01, "Po": 0.44, "Ta": 0.03}, "threshold_shift_V": -1.063, "largest_force_left_eV_per_angstrom": 0.037, "dopants": {"Po": {"effective_coordination_number": 4.08, "oxygen_bond_angstrom": 2.119, "share_of_its_oxygens_on_Si": 0.57, "share_of_its_oxygens_on_Hf": 0.22}, "Ta": {"effective_coordination_number": 5.21, "oxygen_bond_angstrom": 1.946, "share_of_its_oxygens_on_Si": 0.18, "share_of_its_oxygens_on_Hf": 0.45}}, "Si_O_Si_bridges": 40, "oxygens_on_one_Si": 16, "O_O_bonds": 0}, "structure_from_the_learned_potentials": {"cell_angstrom": [10.5, 10.5, 30.0], "elements": "Si O Si Si Si O O Si O O Si O O O O O Si O Si O O O O Si O Si Si O O O O Si O O O Si Si Si O O O Si Si Si Si O Si O O O O O O Si O O Si O O O O O O O O O Si O O Si O O Hf Hf O O O O Hf O Hf O O O O O O O Hf O O O O Hf Hf O O O Hf Hf O O Hf Hf O O O Hf O O O O O O O Hf Hf O Hf O O O O O O O O Hf O Hf O Hf Hf O O Hf O Hf O Hf O Hf Hf O Po O O O Po Ta O O Po Ta O O O O O Po O O O O O Po O O Po", "tags": "0001010000011000011101010110001101000011101101101010110000110100111010112122212111221112112122221221222122112211222122111122111212112112212211111111111111111111111111111", "positions_angstrom": [[4.517, 4.554, 6.398], [3.075, 4.313, 7.091], [4.161, 9.939, 6.415], [3.381, 8.545, 15.391], [8.043, 7.101, 6.48], [4.094, 0.756, 10.468], [4.951, 3.144, 5.741], [3.866, 0.668, 8.896], [1.1, 3.578, 8.758], [8.564, 9.489, 8.846], [5.426, 1.963, 6.758], [7.414, 6.026, 17.513], [4.798, 1.659, 12.773], [9.339, 2.092, 8.486], [1.422, 2.11, 6.65], [8.844, 5.83, 5.884], [1.598, 0.598, 7.231], [2.519, 9.903, 15.446], [3.721, 0.687, 12.039], [8.904, 9.924, 11.451], [9.036, 8.365, 6.542], [8.294, 7.937, 15.001], [6.899, 2.22, 7.324], [9.031, 2.574, 11.812], [2.257, 0.732, 8.71], [6.567, 6.752, 11.244], [8.792, 8.808, 10.289], [7.51, 6.721, 7.978], [4.508, 1.939, 8.112], [8.569, 0.456, 6.589], [1.844, 6.993, 11.539], [0.482, 7.842, 11.697], [5.689, 4.797, 7.504], [9.672, 3.508, 10.672], [2.621, 10.382, 6.195], [6.006, 6.187, 8.277], [9.541, 4.578, 6.599], [8.461, 1.982, 7.105], [2.057, 3.941, 12.215], [5.872, 6.076, 9.911], [3.844, 8.18, 16.906], [9.264, 9.726, 7.379], [7.57, 4.7, 13.498], [2.625, 0.532, 16.65], [1.624, 3.633, 7.205], [3.888, 9.622, 12.402], [10.004, 10.352, 12.566], [5.227, 0.574, 5.943], [7.555, 7.863, 10.668], [0.638, 4.596, 6.34], [5.207, 2.44, 15.611], [5.017, 7.252, 7.556], [9.982, 7.165, 12.786], [5.185, 8.876, 12.999], [9.304, 4.631, 8.233], [4.519, 5.859, 5.407], [5.155, 7.275, 5.93], [0.322, 10.137, 7.424], [5.442, 7.497, 12.182], [6.49, 9.849, 12.94], [6.736, 7.377, 5.546], [7.624, 1.825, 11.464], [4.384, 8.617, 5.508], [4.37, 9.854, 8.054], [10.183, 7.957, 10.282], [4.174, 0.48, 17.184], [4.988, 3.964, 15.054], [8.979, 3.137, 6.083], [2.326, 1.225, 12.647], [10.008, 3.449, 9.118], [5.374, 4.951, 19.037], [2.033, 2.602, 18.964], [3.723, 2.906, 23.073], [1.933, 6.577, 20.401], [8.966, 1.495, 22.588], [3.725, 1.533, 24.547], [1.976, 4.023, 22.771], [3.574, 0.102, 20.372], [0.224, 2.909, 23.068], [8.893, 10.404, 18.878], [5.471, 1.132, 20.524], [2.044, 5.115, 18.895], [5.472, 1.495, 22.587], [3.721, 6.793, 24.518], [0.298, 2.606, 20.948], [0.222, 7.877, 20.916], [7.28, 0.121, 20.799], [1.978, 9.28, 22.759], [5.466, 6.464, 20.443], [7.169, 7.886, 20.894], [7.224, 4.354, 24.592], [0.239, 5.344, 20.602], [3.72, 4.351, 24.593], [0.227, 8.163, 23.039], [5.472, 5.501, 24.157], [8.972, 4.02, 22.776], [7.477, 0.681, 15.475], [3.729, 9.589, 24.577], [8.976, 0.239, 24.165], [0.161, 9.159, 18.834], [5.471, 4.021, 22.781], [0.226, 4.354, 24.586], [7.226, 8.16, 23.043], [3.652, 3.96, 19.41], [0.223, 6.793, 24.511], [5.469, 6.748, 22.565], [8.958, 2.643, 19.236], [9.049, 6.49, 20.434], [5.481, 9.278, 22.762], [1.976, 6.753, 22.561], [3.475, 3.881, 14.389], [10.249, 3.638, 17.118], [7.221, 1.535, 24.549], [0.228, 9.591, 24.577], [0.225, 1.534, 24.538], [9.043, 1.177, 20.485], [3.728, 8.161, 23.041], [7.221, 6.794, 24.52], [7.198, 3.88, 19.295], [1.912, 8.028, 18.964], [9.035, 5.044, 18.821], [7.353, 3.384, 17.21], [8.968, 6.75, 22.562], [7.23, 9.59, 24.583], [3.849, 7.932, 20.698], [3.745, 2.629, 20.972], [0.378, 0.07, 20.348], [1.975, 5.501, 24.15], [5.389, 2.473, 18.945], [7.221, 2.907, 23.074], [6.092, 4.02, 13.802], [7.35, 9.147, 19.279], [8.973, 5.501, 24.152], [1.955, 10.402, 18.047], [9.055, 7.864, 18.982], [5.478, 0.239, 24.166], [1.979, 1.497, 22.586], [0.274, 3.825, 19.129], [8.976, 9.278, 22.76], [1.979, 0.239, 24.163], [5.592, 10.158, 19.079], [1.97, 1.299, 20.459], [3.749, 9.132, 18.863], [10.154, 1.493, 12.328], [2.724, 5.729, 12.947], [8.64, 3.539, 13.061], [5.564, 7.646, 18.693], [2.131, 1.885, 15.942], [1.743, 2.718, 13.946], [8.836, 4.8, 16.754], [7.305, 5.689, 12.234], [9.532, 10.196, 14.096], [6.172, 1.445, 17.097], [8.599, 9.555, 15.77], [0.784, 9.391, 12.231], [1.052, 5.426, 14.13], [10.103, 6.195, 16.453], [7.224, 9.096, 17.136], [2.505, 7.432, 14.621], [0.191, 7.239, 14.801], [4.815, 8.599, 14.561], [8.174, 5.134, 14.917], [3.673, 5.394, 20.834], [10.14, 9.312, 16.801], [7.276, 5.397, 20.668], [6.045, 7.157, 16.646], [5.03, 5.236, 15.993], [7.053, 2.648, 20.942], [6.709, 1.359, 13.338]]}, "structure_after_r2SCAN": {"cell_angstrom": [10.5, 10.5, 30.0], "elements": "Si O Si Si Si O O Si O O Si O O O O O Si O Si O O O O Si O Si Si O O O O Si O O O Si Si Si O O O Si Si Si Si O Si O O O O O O Si O O Si O O O O O O O O O Si O O Si O O Hf Hf O O O O Hf O Hf O O O O O O O Hf O O O O Hf Hf O O O Hf Hf O O Hf Hf O O O Hf O O O O O O O Hf Hf O Hf O O O O O O O O Hf O Hf O Hf Hf O O Hf O Hf O Hf O Hf Hf O Po O O O Po Ta O O Po Ta O O O O O Po O O O O O Po O O Po", "tags": "0001010000011000011101010110001101000011101101101010110000110100111010112122212111221112112122221221222122112211222122111122111212112112212211111111111111111111111111111", "positions_angstrom": [[4.517, 4.554, 6.398], [3.075, 4.313, 7.091], [4.161, 9.939, 6.415], [3.641, 8.392, 15.285], [8.043, 7.101, 6.48], [4.114, 0.735, 10.466], [4.951, 3.144, 5.741], [3.866, 0.668, 8.896], [1.1, 3.578, 8.758], [8.564, 9.489, 8.846], [5.426, 1.963, 6.758], [7.724, 5.998, 17.371], [4.903, 1.516, 12.8], [9.339, 2.092, 8.486], [1.422, 2.11, 6.65], [8.844, 5.83, 5.884], [1.598, 0.598, 7.231], [2.764, 9.743, 15.301], [3.815, 0.578, 12.044], [9.078, 9.829, 11.427], [9.036, 8.365, 6.542], [8.59, 7.903, 14.817], [6.899, 2.22, 7.324], [9.157, 2.48, 11.756], [2.257, 0.732, 8.71], [6.727, 6.655, 11.189], [8.903, 8.749, 10.239], [7.51, 6.721, 7.978], [4.508, 1.939, 8.112], [8.569, 0.456, 6.589], [2.002, 6.88, 11.331], [0.668, 7.778, 11.509], [5.689, 4.797, 7.504], [9.723, 3.52, 10.675], [2.621, 10.382, 6.195], [6.006, 6.187, 8.277], [9.541, 4.578, 6.599], [8.461, 1.982, 7.105], [2.304, 3.77, 12.078], [5.921, 6.026, 9.905], [4.135, 8.051, 16.79], [9.264, 9.726, 7.379], [7.74, 4.622, 13.399], [2.939, 0.398, 16.466], [1.624, 3.633, 7.205], [4.05, 9.496, 12.327], [10.263, 10.288, 12.437], [5.227, 0.574, 5.943], [7.683, 7.792, 10.629], [0.638, 4.596, 6.34], [5.487, 2.478, 15.534], [5.017, 7.252, 7.556], [10.21, 7.15, 12.654], [5.378, 8.784, 12.902], [9.304, 4.631, 8.233], [4.519, 5.859, 5.407], [5.155, 7.275, 5.93], [0.322, 10.137, 7.424], [5.62, 7.358, 12.171], [6.655, 9.77, 12.762], [6.736, 7.377, 5.546], [7.774, 1.716, 11.389], [4.384, 8.617, 5.508], [4.37, 9.854, 8.054], [10.3, 7.91, 10.132], [4.537, 0.382, 16.827], [5.188, 3.957, 14.939], [8.979, 3.137, 6.083], [2.439, 1.076, 12.728], [10.008, 3.449, 9.118], [5.69, 4.848, 18.874], [2.35, 2.499, 18.797], [4.036, 2.79, 22.907], [2.225, 6.454, 20.248], [9.279, 1.38, 22.422], [4.038, 1.418, 24.381], [2.289, 3.908, 22.605], [3.89, -0.018, 20.205], [0.537, 2.794, 22.902], [9.199, 10.32, 18.695], [5.78, 1.03, 20.362], [2.351, 5.02, 18.724], [5.784, 1.38, 22.421], [4.034, 6.678, 24.352], [0.61, 2.491, 20.767], [0.532, 7.764, 20.739], [7.586, 0.012, 20.622], [2.291, 9.165, 22.593], [5.791, 6.343, 20.295], [7.477, 7.774, 20.718], [7.536, 4.239, 24.426], [0.545, 5.225, 20.444], [4.033, 4.236, 24.427], [0.54, 8.048, 22.873], [5.784, 5.386, 23.991], [9.285, 3.905, 22.61], [7.668, 0.536, 15.243], [4.042, 9.474, 24.411], [9.289, 0.124, 23.999], [0.471, 9.059, 18.672], [5.784, 3.906, 22.615], [0.538, 4.239, 24.42], [7.539, 8.045, 22.877], [3.956, 3.87, 19.247], [0.536, 6.678, 24.345], [5.782, 6.633, 22.399], [9.272, 2.539, 19.06], [9.362, 6.397, 20.276], [5.794, 9.163, 22.596], [2.289, 6.638, 22.395], [3.653, 3.875, 14.329], [10.554, 3.59, 16.93], [7.534, 1.42, 24.383], [0.541, 9.476, 24.411], [0.538, 1.419, 24.372], [9.364, 1.078, 20.318], [4.04, 8.046, 22.875], [7.534, 6.679, 24.354], [7.521, 3.781, 19.13], [2.215, 7.917, 18.811], [9.357, 4.961, 18.655], [7.695, 3.334, 17.052], [9.28, 6.635, 22.396], [7.543, 9.475, 24.416], [4.157, 7.814, 20.544], [4.07, 2.513, 20.788], [0.698, -0.029, 20.157], [2.288, 5.386, 23.984], [5.706, 2.349, 18.734], [7.534, 2.792, 22.908], [6.231, 4.01, 13.645], [7.655, 9.059, 19.121], [9.286, 5.386, 23.986], [2.329, 10.294, 17.884], [9.363, 7.784, 18.828], [5.791, 0.124, 24.0], [2.292, 1.382, 22.42], [0.588, 3.723, 18.956], [9.289, 9.163, 22.594], [2.292, 0.124, 23.997], [5.9, 10.113, 18.852], [2.292, 1.2, 20.305], [4.06, 8.964, 18.768], [10.332, 1.433, 12.193], [2.877, 5.598, 12.715], [8.76, 3.384, 13.052], [5.867, 7.566, 18.563], [2.401, 1.753, 15.792], [1.953, 2.677, 13.908], [9.104, 4.738, 16.612], [7.538, 5.576, 12.096], [9.909, 10.134, 13.997], [6.404, 1.339, 16.941], [8.892, 9.485, 15.623], [1.02, 9.333, 12.001], [1.237, 5.351, 13.903], [10.388, 6.125, 16.222], [7.513, 9.018, 16.976], [2.783, 7.273, 14.509], [0.473, 7.195, 14.633], [5.084, 8.511, 14.478], [8.334, 5.12, 14.794], [3.979, 5.281, 20.667], [10.45, 9.188, 16.628], [7.597, 5.282, 20.5], [6.345, 7.09, 16.504], [5.284, 5.26, 15.842], [7.35, 2.535, 20.754], [6.85, 1.244, 13.229]]}, "run_times": ["melt and quench of 2 cells with the learned potential PET-MAD, 64 runs (169 atoms): 2,143 to 4,948 s each on 4 vCPUs (AMD EPYC, Intel Xeon).", "r²SCAN relaxation, 128 runs (169 atoms): 543 to 2,041 s each on 16 vCPUs (AMD EPYC, Intel Xeon).", "HSE06 single point, 4 runs (169 atoms): 779 to 1,603 s each on 16 vCPUs (AMD EPYC)."]}